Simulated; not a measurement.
{"formula": "AgCuZnSiTe4", "space_group": "I-4", "property": "point defect", "of": {"defect": "Cr on Zn's site"}, "method": {"name": "r²SCAN+rVV10 supercell at one k-point, searched from several starting structures in PBEsol, corrected for its size, and set against HSE06's band edges", "program": "VASP 6.6.1, with our DFT code for the band edges and the permittivity, and pydefect 0.10.1 for the correction", "known_error": "Twenty-nine levels of Ti to Cu, nearly all in tetrahedral semiconductors, were 0.2 eV from measured ones on average, but both in gaps of over 3.5 eV were 0.8 too high; formation energies were 0.5 eV off for Schottky and Frenkel pairs, nearly all in halides, and a like calculation of neutral oxygen vacancies was 0.8 eV off."}, "notes": ["The remaining notes are on the crystal's structure and ground state.", "The ground state's two gaps alone don't show whether spin–orbit coupling has inverted the bands.", "r²SCAN+rVV10 puts Cu's and Ag's filled d levels too high, so such a compound's gap is typically 0.6 to 1.1 eV too narrow, and can close.", "With spin–orbit coupling a gap in r²SCAN+rVV10 is usually too narrow, unless the bands are inverted, so it needn't be nearer the real one than the gap without."], "caution": "Some of these results are doubtful; see the notes after them.", "values": {"host_band_gap_eV": 0.98, "stable_charges": [0, -1], "further_charges_may_be_stable": true, "transition_levels": [{"charges": "0/-1", "above_valence_band_eV": 0.7, "below_conduction_band_eV": 0.28}], "formation_energy_with_fermi_level_at_valence_band_top_eV": {"+1": 1.42, "0": 1.14, "-1": 1.84, "-2": 3.75}, "formation_energy_with_fermi_level_in_mid_gap_eV": 1.14, "growth_for_these_energies": {"favours_the_defect": "most", "chemical_potentials_from_elements_at_0_K_eV": {"Cr": -1.38, "Zn": -1.06}, "in_equilibrium_with": ["the phases into which the crystal would decompose, in its place", "solid SiTe₂ (structure by analogy)", "solid ZnTe from the Materials Project", "solid CrSiTe₃ from the Materials Project"]}, "unpaired_electrons": {"0": 4, "-1": 5}, "capture_of_a_carrier": {"charge_before": -1, "captures": "hole", "zero_phonon_line_eV": 0.7, "relaxation_energy_eV": 0.09, "mean_phonon_energy_meV": null, "huang_rhys_factor": null, "classical_barrier_to_nonradiative_capture_eV": null, "emission_peak_if_radiative_eV": 0.61, "emission_width_at_300_K_eV": 0.16}}, "structure": {"cell": {"a": 6.038, "c": 12.176}, "sites": [["Ag", "2a", 0, 0, 0], ["Cu", "2b", 0, 0, 0.5], ["Zn", "2c", 0, 0.5, 0.25], ["Si", "2d", 0, 0.5, 0.75], ["Te", "8g", 0.228, 0.2461, 0.6266]], "relaxed_in": "r²SCAN+rVV10", "starting_structure": "a calculated one from the Open Quantum Materials Database"}, "ground_state": {"method": "r²SCAN+rVV10", "program": "our DFT code", "energy_above_hull_meV_per_atom": 28, "magnetic_order": "none"}, "notes_on_the_results": {"notes": ["Charges from +4 to −2 were calculated, in a supercell of 48 atoms whose images lie 11.3 Å apart. There, at one mean-value k-point, away from Γ, VASP relaxed 36 defect structures with PBEsol, and then, with r²SCAN+rVV10, the best at each charge that the defect held. A relaxation stops, often at its first step in the second functional, once it is predicted to gain under 4 meV more in the first or 8 meV in the second, and that gain is counted. One that runs out of steps may have up to 50 meV left. The size correction (after Kumagai and Oba) uses a static permittivity of 11.1 to 11.9 by axis, from our DFT code's perturbation theory with r²SCAN. That functional gives this crystal a direct gap of only 0.48 eV, so the permittivity is a rough one, from a coarse k-mesh that avoids the points of high symmetry.", "Aligned by the mean electrostatic potential, HSE06's valence-band top lies 0.36 eV below r²SCAN+rVV10's, and its conduction-band bottom 0.16 eV above r²SCAN+rVV10's, whose gap is 0.46 eV with the supercell's settings. These values leave out spin–orbit coupling, which narrows the ground state's gap by 0.17 eV. Unless it is said below, a deep level stays put while those edges move, so its depth changes by that edge's shift.", "No positive state was found to be stable in the gap (though the crossing (+1/0) lies only 0.28 eV inside the valence band).", "At a charge of 0, with four unpaired electrons and 92% of the atoms' spin on one Cr, it has 4 Te at 2.72 Å, where Zn had 4 Te at 2.68 Å. At a charge of −1, with five unpaired electrons and 92% of the atoms' spin on one Cr, it has 4 Te at 2.74 Å, where Zn had 4 Te at 2.68 Å.", "These energies put the crystal 28 meV per atom above its competing phases of other formulas, which is within the functional's error, so it is taken as level with them, which narrows the chemical potentials' range or fixes them.", "At a charge of −1 the defect can capture a hole from the valence-band top, which frees 0.70 eV. The atoms then move, by 2.9 amu^½ Å in mass-weighted distance, and give 0.09 eV to phonons, so the emission peaks at 0.61 eV. Of that relaxation, 0.03 eV is the correction for the cell's size, mostly for the ions' polarisation beyond it. The motion and its forces are only those within the cell. They relax too little within the cell for the phonons' energy to be told from noise, but by a classical estimate the band is 0.16 eV wide at half its height at 300 K. As it came, that energy is 19 meV, for a Huang–Rhys factor of 4.9, which is only for information. The two states' parabolas cross 1.0 eV up, which is the classical barrier to capture without light. Any error in HSE06's gap passes into these energies. This isn't the light of a transition within Cr's own d or f shells, which wasn't calculated. With so little relaxation the barrier can't be told from noise either. In our tests in GaN, this method's emission peaks were 0.15 to 0.9 eV too low.", "Where Cr has a partly filled d or f shell, its levels are less sure, since r²SCAN misplaces such a shell. At a charge of +1 the defect misses being stable only because an empty level with a wide orbital is taken to move with the valence-band top. If that level is really the defect's own, the defect may turn positive in the gap after all.", "These numbers aren't settled, and are only for information. With the Fermi level at the valence-band top, the formation energy came out at 1.71 eV at a charge of +2.", "At a charge of +1 and −2, where it isn't stable, the last carriers may be the band's own, which only so small a cell holds near the defect. Only the nearest neighbours are listed, so longer bonds may be left out."]}, "run_times": {"this_property": ["Our DFT code, r²SCAN single point, 2 runs (8 atoms): 7 s (4×4×4 k-mesh) and 31 s (200 k-points) on 4 vCPUs (Intel Xeon).", "Our DFT code, r²SCAN single point with band energies, 3 runs (8 atoms): from 6 s (5×5×5 k-mesh, bands at 3 k-points) to 46 s (5×5×5 k-mesh, bands at 97 k-points) on 4 vCPUs, summing to 63 s.", "Our DFT code, HSE06 single point with band energies (8 atoms, 75 k-points, bands at 2 k-points): 2.1 min on 16 vCPUs (AMD EPYC).", "Our DFT code, HSE06 single point (8 atoms, 75 k-points): 58 s on 16 vCPUs (AMD EPYC).", "Our DFT code, r²SCAN DFPT permittivity and Born charges with their ground state (8 atoms, 4×4×4 k-mesh): 3.7 min on 16 vCPUs (AMD EPYC).", "Our DFT code, r²SCAN DFPT Γ-point phonons with their ground state (8 atoms, 4×4×4 k-mesh): 13 min on 16 vCPUs (AMD EPYC).", "pydefect, finite-size charge corrections, 35 runs: 2 to 3 s each on 4 vCPUs (AMD EPYC), summing to 80 s.", "Its runs, timed or not, include those on the perfect crystal, and any on an element, but not those behind its hull of competing phases."]}}